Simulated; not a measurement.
{"formula": "GeSe", "space_group": "Pnma", "property": "the gap and the moments in a hybrid functional", "method": {"name": "a hybrid functional, starting from the crystal as relaxed in r²SCAN+rVV10", "program": "dft", "settings": {"hybrid": "r2SCANh"}, "run_in": "r²SCANh", "as_run": ["The DFT code calculated the crystal as relaxed in r²SCAN+rVV10, with no atom moved, in r²SCANh, which has 10% exact exchange at every range, with the rest of exchange and correlation from r²SCAN."], "in_general": "Bands and any moments are made self-consistent in the hybrid from the ground state's magnetic order, with atoms held and without spin–orbit coupling. The less a crystal screens, the more exact exchange it needs. In our tests against 125 nonmagnetic solids' measured gaps, HSE06 was mostly nearer where PBE0 gave under 5 eV, which averaged 0.5 too wide. PBE0 was nearer above. Beyond 6.5 eV both fell short. The DFT code gives the levels and the moments, and our own scripts find the band edges among them."}, "notes": ["The DFT code calculated the crystal as relaxed in r²SCAN+rVV10, with no atom moved, in r²SCANh, which has 10% exact exchange at every range, with the rest of exchange and correlation from r²SCAN."], "structure": {"cell": {"a": 10.957, "b": 3.798, "c": 4.547}, "sites": [["Ge", "4c", 0.1242, 0.25, 0.1164], ["Se", "4c", 0.3518, 0.25, 0.9896]], "relaxed_in": "r²SCAN+rVV10", "starting_structure": "a measured one from the Crystallography Open Database"}, "values": {"band_gap_by_r²SCANh_in_eV": 1.48}, "notes_on_the_results": {"notes": ["Band gap (r²SCANh): 1.48 eV, direct, at Γ. r²SCAN+rVV10's own gap is 1.03 eV, and direct."]}, "run_times": {"this_calculation": ["r²SCANh single point with band energies (8 atoms, 108 k-points, bands at 6 k-points): 1.7 min on 16 vCPUs (Intel Xeon)."]}}